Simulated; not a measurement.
{"property": "capture of carriers at a defect's level", "host": "α-Al₂O₃", "formula": "Al2O3", "space_group": "R-3c", "defect": "F on a site of O next to an interstitial O", "symbol": "F_O–O_i", "level": "(+2/+1)", "series": ["Capture at the levels of F_O–O_i in α-Al₂O₃", "Capture at the (+2/+1) level of F_O in α-Al₂O₃, alone and with a neighbouring defect", "Capture at the (+2/+1) level of O_i in α-Al₂O₃, alone and with a neighbouring defect"], "method": "Every value is calculated by DFT, and not measured, in our plane-wave PAW DFT code. Each is under its method's name: the screened hybrid HSE06; DD-r²SCAN, which is r²SCAN with a share of 1/ε∞ = 0.322 of unscreened exact exchange; the middle-range hybrid HISS; or plain r²SCAN, whose gap is too narrow. The cell has 190 sites, on r²SCAN's lattice, with one mean-value k-point and smooth cutoffs centred on 510 eV (HSE06 and HISS) and 570 eV (DD-r²SCAN and r²SCAN). Each charge's start came from a search of many sites, shapes and spins in r²SCAN and HSE06, on an earlier build. HSE06 relaxed those starts. To find two states that a downhill path joins, one charge's structure is then given the other charge and relaxed. Each method relaxed both states at those spins, and followed each along the line through the minima, with closed shells kept unpolarised. Lower electronic states were searched for at both minima's structures, and not at the other points. The points take a looser SCF tolerance than the default, which moved a test's energy by under 0.2 meV. Where the carrier leaves its orbital on the defect, the difference of the two curves is extended as a straight line. Levels have Kumagai and Oba's correction (Phys. Rev. B 89, 195205), and count from that method's own band edges. The ions beyond the cell are added, as a second vibration that a point charge displaces, to the relaxation energies, Huang–Rhys factors, light, barriers and cross-sections. Cross-sections follow Alkauskas, Yan and Van de Walle (Phys. Rev. B 90, 075202), on each method's anharmonic curves. All take HSE06's electron–phonon coupling with the bands within 26 meV of the edge, uncorrected for the cell's charge, and a point charge's Sommerfeld factor at HSE06's harmonic mean mass. That analysis is by our own code. There is no spin–orbit coupling, dispersion term, vibrational entropy or narrowing of the gap by vibrations.", "lab_check": {"result": "This kind missed most of the marks that were set before it was compared with measurements. Only its levels passed. The figures are HSE06's, mostly for Si, Ge and GaN, and no gate oxide or silicon nitride was checked.", "levels": "Passed in HSE06 and DD-r²SCAN, and missed in the other two. 55 of 57 were found, and missed by 0.13 eV on average (10% of the gap), and by up to 0.67. DD-r²SCAN's missed by 0.13, HISS's by 0.18 and r²SCAN's by 0.28. Differences within a host missed by 0.14 eV, which is 90% of their mean size, though those over 0.2 eV had the right sign in 93% of pairs. The only three in oxides (Ga₂O₃ and ZnO) were all about 0.4 eV too shallow (34 to 71% of their depth). HSE06's gaps of GaN and AlN are 8% too narrow, and the other hybrids' 5 to 16% too wide. Oxides' gaps may be further off.", "relaxation_energies": "Missed. 20 were too large by 0.17 eV on average (53% of the measured mean), as an offset and not a factor, and the other hybrids' were larger still. In GaN about 0.07 eV of that comes from how the measured ones are defined. Changes within a host were good to 28%, and those over 0.1 eV had the right sign in 96% of pairs. Ten phonon energies were 37% too low, largely as they leave out the ions beyond the cell.", "light": "Missed. All 16 energies were too low, by 0.45 eV on average (17%; DD-r²SCAN's missed by 12% and HISS's by 11%) and by up to 1.3 in ZnO, though changes over 0.2 eV within a host all had the right sign. Ten widths in GaN were within 11% on average, but their order was unreliable.", "cross_sections": "Missed badly. 30 of 44 got a value. The 16 that release under three times their relaxation energy were off by a median factor of 10, and by up to 10⁵. The other 14 were off by a median factor of about 6,000, and by up to 10¹⁰ or more, nearly all too low, as were all 7 at attractive centres.", "barriers": "Missed. The cross-sections' own had a value for only 11, which missed by 0.02 eV on average, or as much as their size. Of the 16 classical barriers on the curves, 8 were under 0.1 eV, and the rest were 0.12 to 2.3 eV. So a high barrier or a small cross-section here doesn't show that the real capture is slow."}, "known_error": "A random sample, of 69 levels of 25 defects, was repeated in HSE06 in a cell about twice as large, at one k-point. In gaps over 2 eV the levels moved by 0.3% of the gap on average, the relaxation energies by 1.5% of their mean and the barriers by 5% of theirs. In narrower gaps those were 1.3%, 7% and 27%, the last mostly in a few cases. Cross-sections typically moved under twofold, but at worst by over 10⁵ (in Ge). By the later, fuller set of those repeats, about one in nine distances between the minima, and one in seven Huang–Rhys factors, moved by 10% or more. Searching 26 crossings in all coordinates changed their barriers by about 20% of their mean, and lowered 5 by over 0.1 eV. In a small cell, VASP's HSE06 repeated 172 sums of the two relaxation energies to 0.3% of their mean in the wider gaps, and to 0.5% in the narrower. In one more it ended in another electronic state, and was 55% higher. A barrier that rests on an extended curve is rough. Searching 61 defects again, with three times the random moves, found a lower state at 7 of their 183 stable charges (4%).", "definitions": "Q is the mass-weighted distance along the straight line from the higher charge's minimum (x = 0) to the lower's (x = 1). A charge's relaxation energy is its energy at the other's structure above its own minimum. Its phonon energy is from the cell's curvature along Q about that minimum, and its Huang–Rhys factor counts the phonons in its relaxation. A barrier on the curves is the least classical energy at which the two states meet, with the carrier at its band's edge. Tunnelling or a crossing off the line can make a real activation energy far lower, and a repulsive centre's field adds to it. Marcus's is (released − λ)²/4λ, for the mean relaxation energy λ, where the two are within twofold. A capture is inverted if it releases more than the final charge's relaxation energy. Light's energies are vertical ones, between the level and that band's edge. They're given where they lie in the gap and both charges keep the carrier on the defect, and don't show that it glows. A width is at half height, for a Gaussian. It takes one vibration along the line for all those in the cell, and so is narrower than they would give wherever soft and stiff ones both take part. A cross-section is for direct capture by many phonons alone, into one final structure, and is the coefficient over √(3kT/m), with the density-of-states mass. It leaves out capture through excited or hydrogen-like states, other vibrations, Auger capture and light, so a real one can be far larger. The carrier is taken to be in its band, though many oxides trap holes by themselves. A host's atom between the sites, with an empty site beside it, has sometimes just swung aside by about 1 Å, with its bonds whole. A small v is a vacancy.", "notes_with_values_in_HSE06_unless_they_name_another_method": ["Some of these results are doubtful; see the notes after them."], "band_gap_eV": {"HSE06": 8.11, "DD-r²SCAN": 10.15, "HISS": 9.45, "r²SCAN": 7.15}, "level_above_valence_band_eV": {"HSE06": 0.88, "DD-r²SCAN": 1.94, "HISS": 1.38, "r²SCAN": 0.25}, "distance_between_the_minima_u½Å": {"HSE06": 3.54, "DD-r²SCAN": 3.54, "HISS": 3.52, "r²SCAN": 3.49}, "longest_move_of_an_atom_Å": {"HSE06": 0.48, "DD-r²SCAN": 0.5, "HISS": 0.49, "r²SCAN": 0.47}, "part_of_each_relaxation_energy_from_ions_beyond_the_cell_eV": 0.39, "states": [{"charge": 2, "net_spin_μB": 1, "structure_in_HSE06": "One F lies 0.42 Å from a 4-fold site of O, with 2 Al at 1.80 to 1.87 Å and 1 O at 2.17 Å. One O lies 0.96 Å from a 4-fold site of O, with 1 O at 1.37 Å and 2 Al at 1.84 to 1.85 Å. Those two atoms are 2.17 Å apart. Of the host's other atoms, these have drawn apart: Al–O from 1.97 to 2.75 Å and Al–O from 1.97 to 2.64 Å.", "relaxation_is_a_rough_one_from_an_extended_curve_in": "HSE06 and r²SCAN", "relaxation_energy_eV": {"HSE06": 1.65, "DD-r²SCAN": 1.95, "HISS": 1.88, "r²SCAN": 1.47}, "phonon_energy_meV": {"HSE06": 35, "DD-r²SCAN": 40, "HISS": 40, "r²SCAN": 32}, "Huang_Rhys_factor": {"HSE06": 40.0, "DD-r²SCAN": 43.0, "HISS": 41.0, "r²SCAN": 37.0}}, {"charge": 1, "net_spin_μB": 0, "structure_in_HSE06": "One F lies 0.40 Å from a 4-fold site of O, with 2 Al at 1.80 to 1.91 Å and 1 O at 2.10 Å. One O lies 0.81 Å from a 4-fold site of O, with 1 O at 1.39 Å and 3 Al at 1.80 to 2.22 Å. Those two atoms are 2.10 Å apart. Of the host's other atoms, these have drawn apart: Al–O from 1.97 to 2.68 Å.", "relaxation_energy_eV": {"HSE06": 1.89, "DD-r²SCAN": 2.04, "HISS": 2.05, "r²SCAN": 1.69}, "phonon_energy_meV": {"HSE06": 40, "DD-r²SCAN": 42, "HISS": 42, "r²SCAN": 39}, "Huang_Rhys_factor": {"HSE06": 40.0, "DD-r²SCAN": 43.0, "HISS": 43.0, "r²SCAN": 36.0}}], "electron_capture": {"reaction": "F_O–O_i(+2) + e⁻ → F_O–O_i(+1)", "centre": "attractive", "energy_released_eV": {"HSE06": 7.23, "DD-r²SCAN": 8.21, "HISS": 8.06, "r²SCAN": 6.9}, "barrier_on_the_curves_eV": {"HSE06": "over 2.5", "DD-r²SCAN": "over 2.5", "HISS": "over 2.5", "r²SCAN": "over 2.5"}, "Marcus's_barrier_eV": {"HSE06": "over 2.5", "DD-r²SCAN": "over 2.5", "HISS": "over 2.5", "r²SCAN": "over 2.5"}, "emitted_light_eV": {"HSE06": 5.35, "DD-r²SCAN": 6.17, "HISS": 6.01, "r²SCAN": 5.21}, "its_width_at_0_K_eV": {"HSE06": 0.65, "DD-r²SCAN": 0.67, "HISS": 0.67, "r²SCAN": 0.61}, "doubts_on_the_cross_section": "In HSE06 the capture releases over three times its relaxation energy, where one vibration gives far too little, and other routes usually take over. An attractive centre often captures much faster through its hydrogen-like states.", "direct_multiphonon_cross_section_at_300_K_cm²": {"HSE06": "under 1e-24", "DD-r²SCAN": "under 1e-24", "HISS": "under 1e-24", "r²SCAN": "under 1e-24"}, "in_HSE06": {"coupling_eV_per_u½Å": 0.029, "coupling_taken_at": "F_O–O_i(+2)", "Sommerfeld_factor_at_300_K": 20.0}}, "hole_capture": {"reaction": "F_O–O_i(+1) + h⁺ → F_O–O_i(+2)", "centre": "repulsive", "energy_released_eV": {"HSE06": 0.88, "DD-r²SCAN": 1.94, "HISS": 1.38, "r²SCAN": 0.25}, "barrier_rests_on_an_extended_curve_in": "DD-r²SCAN, HISS and r²SCAN", "barrier_on_the_curves_eV": {"DD-r²SCAN": 0.0, "HISS": 0.07}, "Marcus's_barrier_eV": {"HSE06": 0.11, "DD-r²SCAN": 0.0, "HISS": 0.04, "r²SCAN": 0.28}, "absorbed_light_that_frees_the_carrier_eV": {"HSE06": 2.77, "DD-r²SCAN": 3.98, "HISS": 3.43, "r²SCAN": 1.94}, "direct_multiphonon_cross_section_at_300_K_cm²": {"HSE06": 1.3e-19, "DD-r²SCAN": 8.1e-18, "HISS": 9.3e-19, "r²SCAN": 1.2e-22}, "its_range_among_the_hybrids_in_decades": 1.8, "in_HSE06": {"coupling_eV_per_u½Å": 0.015, "coupling_taken_at": "F_O–O_i(+2)", "Sommerfeld_factor_at_300_K": 0.0013, "coefficient_at_300_K_cm³_per_s": 1e-12, "cross_section_cm²": {"150 K": 4.8e-21, "450 K": 7.6e-19}, "its_activation_energy_near_300_K_eV": 0.12}}, "agreement_between_methods": {"the_level_lies": {"in the gap's lower half": "HSE06, DD-r²SCAN, HISS and r²SCAN"}, "the_lower_barrier_on_the_curves_is": {"the hole's": "HSE06, DD-r²SCAN, HISS and r²SCAN"}, "the_electron's_capture_is": {"inverted": "HSE06, DD-r²SCAN, HISS and r²SCAN"}, "the_hole's_capture_is": {"not inverted": "HSE06, DD-r²SCAN, HISS and r²SCAN"}, "range_of_λ_among_the_hybrids_as_percent_of_its_mean": 12}, "atoms_in_HSE06": {"orbital_that_takes_the_carrier": "By Löwdin's projections at x = 0.4 and one k-point, which can make like atoms differ, it has 49% on O3 (mostly p), 25% on O1 (mostly p), 9% on O2 (mostly p) and 5% on O7 (mostly p), and 2% on the half of the atoms that is furthest from the defect.", "bonds_and_near_distances_that_change_most_Å_from_+2_to_+1": ["Al2–O3 2.748 → 2.090", "Al5–O1 2.639 → 2.220", "O1–O3 2.06 → 2.31", "Al2–O4 1.734 → 1.865", "Al6–O8 1.877 → 1.971", "O5–Al8 2.050 → 1.983", "Al7–O3 1.882 → 1.825"], "columns": "atom | place at x = 0, in Å from the defect's middle | move to x = 1, in Å | moments at x = 0 and 1, in μB | Bader charges likewise", "nearest_atoms": ["F1 | 1.05 -0.27 0.06 | -0.04 -0.07 -0.07 | 0.01 0.00 | -0.92 -0.92", "O1 | -1.05 0.27 -0.06 | 0.22 0.42 0.10 | 0.21 0.00 | -0.75 -0.93", "O2 | -1.81 1.40 0.07 | -0.15 0.08 0.16 | 0.06 0.00 | -0.81 -0.87", "Al1 | 1.70 -1.67 0.98 | -0.01 -0.02 0.00 | 0.00 0.00 | 2.60 2.60", "Al2 | -0.85 -0.15 -1.84 | -0.04 -0.13 0.36 | 0.00 0.00 | 2.57 2.58", "Al3 | -0.84 -0.30 1.69 | 0.00 0.03 -0.10 | 0.00 0.00 | 2.58 2.58", "Al4 | 1.66 1.25 -0.83 | -0.05 0.01 -0.02 | 0.00 0.00 | 2.60 2.60", "O3 | -1.57 -1.68 0.32 | 0.04 0.17 -0.25 | 0.58 0.00 | -1.18 -1.71", "O4 | 0.14 1.25 -2.13 | -0.01 -0.10 -0.01 | 0.00 0.00 | -1.72 -1.72", "Al5 | -0.79 2.68 0.98 | -0.01 0.01 0.01 | 0.00 0.00 | 2.59 2.60", "O5 | -0.10 1.26 2.20 | -0.01 0.03 0.07 | 0.00 0.00 | -1.71 -1.71", "Al6 | -3.31 -1.57 0.96 | 0.10 0.00 -0.08 | 0.01 0.00 | 2.59 2.59", "Al7 | -0.79 -2.99 -0.78 | -0.03 0.02 0.03 | 0.01 0.00 | 2.59 2.59", "O6 | -1.75 3.97 0.08 | 0.00 0.04 0.01 | 0.01 0.00 | -1.72 -1.72", "O7 | -2.48 -2.83 2.27 | 0.02 0.01 -0.04 | 0.06 0.00 | -1.68 -1.72", "Al8 | -0.83 2.57 3.60 | 0.00 0.00 0.01 | 0.00 0.00 | 2.59 2.59", "O8 | -4.68 -1.54 2.24 | 0.03 -0.01 -0.02 | 0.00 0.00 | -1.73 -1.72"]}, "curves_in_HSE06": {"columns": "x | Q in u½Å | the cell's energy in eV above its own minimum, of F_O–O_i(+2) | of F_O–O_i(+1). Brackets mark a point that the curve leaves out, as one charge's electrons are changing their state there or before it, and a dash one that wasn't obtained.", "points": ["-1.09 | -3.87 | 2.586 | 6.007", "-0.81 | -2.87 | 1.403 | 4.494", "-0.55 | -1.93 | 0.615 | 3.302", "-0.29 | -1.02 | 0.165 | 2.350", "0.00 | 0.00 | 0.000 | 1.491", "0.20 | 0.71 | 0.069 | 1.012", "0.40 | 1.42 | 0.259 | 0.616", "0.60 | 2.12 | 0.537 | 0.302", "0.80 | 2.83 | 0.859 | 0.085", "1.00 | 3.54 | (1.128) | 0.000", "1.27 | 4.48 | (1.448) | 0.203", "1.44 | 5.11 | (1.899) | 0.646", "1.62 | 5.73 | – | 1.453", "1.78 | 6.31 | – | 2.666"]}, "host_crystal": {"primitive_cell_Å": ["-4.7596 0.0000 0.0000", "2.3798 -4.1219 0.0000", "-2.3798 1.3740 4.3321"], "supercell_matrix": [[-2, -3, -1], [0, 2, -1], [3, 0, -1]], "nearest_image_Å": 12.7, "means_over_directions_in_r²SCAN": {"optical_permittivity": 3.1, "static_permittivity": 10.1, "mean_longitudinal_optical_phonon_meV": 108}, "masses_of_one_band_and_valley_in_HSE06": {"electron": {"density_of_states": 0.38, "harmonic_mean": 0.38}, "hole": {"density_of_states": 2.1, "harmonic_mean": 0.9}}}, "notes_on_the_results": {"notes_with_values_in_HSE06_unless_they_name_another_method": ["In DD-r²SCAN and HISS the carrier changes its orbital on the defect between the minima. The curves keep to one orbital, so barriers beyond that change are less sure."]}, "run_times": ["HSE06 relaxation and search for lower electronic states in our DFT code, 3 runs (191 atoms): 18 to 29 s each on one H100.", "HSE06 in our DFT code: both charges' relaxations, the points of both curves, and the searches for lower electronic states (191 atoms): 159 s on one H100.", "HSE06 relaxation of the perfect supercell, and band edges in the primitive cell, in our DFT code (190 atoms): 22 s on one H200.", "HSE06 electron–phonon couplings with the band edges in our DFT code (191 atoms): 135 s on one H100.", "DD-r²SCAN in our DFT code: both charges' relaxations, the points of both curves, and the searches for lower electronic states (191 atoms): 257 s on one H100.", "DD-r²SCAN relaxation of the perfect supercell, and band edges in the primitive cell, in our DFT code (190 atoms): 15 s on one H100.", "HISS in our DFT code: both charges' relaxations, the points of both curves, and the searches for lower electronic states (191 atoms): 210 s on one H100.", "HISS relaxation of the perfect supercell, and band edges in the primitive cell, in our DFT code (190 atoms): 28 s on one H200.", "r²SCAN in our DFT code: both charges' relaxations, the points of both curves, and the searches for lower electronic states (191 atoms): 637 s on 32 vCPUs (Intel Xeon 6975P-C).", "r²SCAN relaxation of the perfect supercell, and band edges in the primitive cell, in our DFT code (190 atoms): 20 s on 32 vCPUs (Intel Xeon)."]}